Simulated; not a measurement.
{"formula": "Hf4Al11Si", "space_group": "Pmmm", "property": "optical response and colour of a metal", "method": {"name": "r²SCAN", "program": "dft", "known_error": "In our tests on 21 metals, its reflectance near 633 nm missed the measured one by 4 percentage points in the median, but by 19 to 28 in copper, TiN and AuAl₂, and in an earlier test by 38 in VN."}, "notes": ["The spectrum is that of independent particles, without local fields or spin–orbit coupling. The free electrons' damping isn't calculated, but taken as 0.1 eV. The transitions between bands are smeared by 0.1 eV, and their lifetimes, which would smooth peaks and dips, are left out.", "A reflectance is a flat surface's at normal incidence, and the colour is that of its mirror reflection in daylight. They and ε are means over polarisations. The film is free-standing and has that mean ε, and the sunlight is AM1.5G. The sphere is far smaller than the wavelength, and a value for a range is a mean over photon energy.", "The lowest plasmon is taken as the first energy at which ε₁ rises through zero with an ε₂ under 2, or under 5 if that zero is sharp. The strongest peak of energy loss can lie far higher. Over 8 eV ε₁ often grazes zero, so the plasmon can be many eV wide, and another zero could have counted. Its energy hasn't been tested against measurement."], "values": {"unscreened_plasma_energy_of_free_electrons_eV": 4.52, "least_unscreened_plasma_energy_over_polarisations_eV": 3.46, "polarisation_of_plasmon_and_onset": "along a", "lowest_plasmon_eV": 16.9, "interband_onset_eV": null, "reflectance_percent": {"450 nm": 57, "550 nm": 59, "633 nm": 61, "650 nm": 61}, "permittivity_at_633_nm": {"ε1": -0.12, "ε2": 33}, "interband_ε2": {"0.5 eV": 38, "0.75 eV": 27, "1 eV": 30, "1.25 eV": 28, "1.5 eV": 32, "2 eV": 31, "3 eV": 18, "5 eV": 12}, "plasmonic_quality_−ε1/ε2_at_633_nm": 0.0, "colour_CIELAB": {"L*": 81, "a*": 0, "b*": 3, "C*": 3}, "sunlight_absorbed_by_an_opaque_piece_percent": 40, "daylight_through_a_10_nm_film_percent": 16, "width_of_hyperbolic_range_eV": 0.0, "absorption_of_a_small_sphere_in_water_um2_per_um3": {"400 to 700 nm": 11, "700 to 1350 nm": 4.3}, "mean_interband_ε2_from_800_to_2500_nm": 29}, "structure": {"cell": {"a": 3.944, "b": 3.983, "c": 16.962}, "sites": [["Hf", "2q", 0, 0, 0.1215], ["Hf", "2t", 0.5, 0.5, 0.385], ["Al", "1b", 0.5, 0, 0], ["Al", "1d", 0.5, 0, 0.5], ["Al", "1e", 0, 0.5, 0], ["Al", "2q", 0, 0, 0.3727], ["Al", "2r", 0, 0.5, 0.2511], ["Al", "2s", 0.5, 0, 0.2511], ["Al", "2t", 0.5, 0.5, 0.1243], ["Si", "1g", 0, 0.5, 0.5]], "relaxed_in": "r²SCAN", "starting_structure": "a calculated one, made by putting other elements into a structure from the Materials Project or the Crystallography Open Database and relaxing it with the learned potential PET-OMat"}, "ground_state": {"method": "r²SCAN", "program": "dft", "energy_above_hull_meV_per_atom": 24, "magnetic_order": "none"}, "notes_on_the_results": {"notes": ["The free electrons' plasma energy is 4.52 eV (5.0 along a, 5.0 along b and 3.5 along c). The plasmon is given for light polarised along a, where the crystal conducts best. That polarisation's ε₁ first rises through zero at 1.11 eV, but with an ε₂ of 26 that is too damped to count as a plasmon. The lowest zero that is sharp, or has little loss, is the plasmon at 16.90 eV.", "Up to 8 eV, the mean ε₂ of the transitions between bands has a local peak of 35 at 1.8 eV. For light polarised along a, the ε₂ of the transitions between bands is already over 1 at 0.3 eV, the lowest energy that is looked at, so no onset is given. A clear window, in which it stays under 1 just above the plasmon, is looked for only where the plasmon lies under 5 eV.", "At 633 nm, by axis, ε is 0.24 + 31i along a, 5.7 + 30i along b and −6.3 + 37i along c. Depending on the polarisation, it reflects 60% along a, 58% along b and 66% along c, a contrast of 8 points.", "The absorption of a small sphere of it in water has no strong, clear peak between 0.5 and 5 eV, but rises to 42 μm² per μm³ by 5 eV. The sphere's plasmon needs ε₁ near −3.5 and a small ε₂.", "From 1.74 eV to 3.42 eV, ε₁ is negative for one polarisation and positive for another, and that is the widest of several such stretches. But to count as hyperbolic it has to be larger in size than ε₂ in both, and no such range is 0.05 eV wide. Within that stretch it comes nearest at 3.16 eV, where ε is 0.63 + 18i along a, 3.5 + 20i along b and −4.4 + 16i along c."]}, "run_times": {"this_property": ["r²SCAN single point with independent-particle optics (16 atoms, 224 k-points, 112-point k-mesh for the optics, 172 bands, k·p interpolation between the k-points): 1.9 min on 4 vCPUs (AMD EPYC)."]}}